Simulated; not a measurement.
{"formula": "LaTaCo", "space_group": "P4/nmm", "property": "orbital make-up of the electronic states", "method": {"name": "r²SCAN, with Löwdin's projections of the states", "program": "our DFT code", "known_error": "In our tests on 61 crystals, our DFT code and VASP agreed within 0.05 eV on a centre and 1 point on a share nine times in ten, but another choice of orbitals often changes a share by 10 to 60% of itself, and typically moves a centre by 0.1 eV, or by 0.3 for an early metal's d and 0.7 for a metal's p."}, "notes": ["Our DFT code projects the states on free atoms' orbitals, made orthogonal by Löwdin's method, and our own script averages over energy, so counts and shares are approximate.", "A shell's centre is the mean energy of the middle 80% of its filled states, over all its element's atoms, and its marks are the means around their 10% and 90% points. Its count includes its share of the bonds, so a formally empty shell has one too.", "Energies are from the Fermi level, and states are counted down to −12 eV, or −17 for La 5d and Ta 5d. A shell may have gaps between its marks, so its centre is a mean and needn't be a level. Weight in a distant band can pull a mark far out, and the centre too.", "Densities of states are of both spins, and are converged to about 5%, except beside narrow peaks and in dips. Those at the Fermi level are averaged over about 0.1 eV, so beside a steep edge they take in its tail.", "The rest of the states lies in shells that aren't named, such as most elements' outer s, or in no orbital, as between the atoms. Most metals' empty p shells aren't projected on, so their neighbours' counts and shares take in part of that weight.", "The d shell of La is wide enough to take in part of the neighbours' states, so its weight in the filled states and at the Fermi level can be too high.", "The f shell of La is empty in the free atom, so its count is mixed in from other states, and its weight in the filled states and at the Fermi level depends much on the projection.", "These states are calculated without spin–orbit coupling, which would split Ta 5d.", "The remaining notes are on the crystal's structure and ground state.", "r²SCAN puts the magnetic metals Cr, Fe and Co too low in energy beside many of their compounds, so one that has been made can seem unstable, most of all where that element is among its competing phases."], "values": {"filled_shells": {"La 5d": {"electrons_per_atom": 2.5, "centre_eV": -1.71, "lower_mark_eV": -3.9, "upper_mark_eV": -0.3}, "La 4f": {"electrons_per_atom": 0.2, "centre_eV": -1.34, "lower_mark_eV": -3.0, "upper_mark_eV": -0.2}, "Ta 5d": {"electrons_per_atom": 4.0, "centre_eV": -2.32, "lower_mark_eV": -3.8, "upper_mark_eV": -0.5}, "Co 3d": {"electrons_per_atom": 7.8, "centre_eV": -2.04, "lower_mark_eV": -3.1, "upper_mark_eV": -1.0}}, "states_at_the_fermi_level_per_eV_per_atom": 0.79, "mean_states_per_eV_per_atom_in_ranges_from_the_fermi_level": {"−1.5 to 0 eV": 1.02, "−0.3 to 0 eV": 0.92, "0 to 0.3 eV": 0.69, "0 to 1.5 eV": 1.01}, "shares_at_the_fermi_level_percent": {"La 5d": 32, "Ta 5d": 28, "Co 3d": 17, "La 4f": 4, "the rest": 19}, "states_at_the_fermi_level_per_eV_per_atom_of_its_element": {"La 5d": 0.75, "La 4f": 0.1, "Ta 5d": 0.65, "Co 3d": 0.41}}, "structure": {"origin_choice": 2, "cell": {"a": 4.391, "c": 6.516}, "sites": [["La", "2c", 0.25, 0.25, 0.3856], ["Ta", "2a", 0.75, 0.25, 0], ["Co", "2c", 0.25, 0.25, 0.8262]], "relaxed_in": "r²SCAN", "starting_structure": "a calculated one from the Alexandria database"}, "ground_state": {"method": "r²SCAN", "program": "our DFT code", "energy_above_hull_meV_per_atom": 106, "magnetic_order": "none"}, "notes_on_the_results": {"notes": ["Within 1.5 eV of the Fermi level the density of states, per eV and atom and averaged over about 0.1 eV, is highest (2.47) at the lower end of that range. Within 1.5 eV of the Fermi level it is lowest (0.50) at −1.10 eV."]}, "run_times": {"this_property": ["Our DFT code, r²SCAN single point with density of states (6 atoms, 384 k-points, 2,250-point k-mesh for the density of states): 76 s on 4 vCPUs (Intel Xeon)."]}}